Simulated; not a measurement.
{"formula": "SrLa2Al2O7", "space_group": "I4/mmm", "property": "orbital make-up of the electronic states", "method": {"name": "r²SCAN, with Löwdin's projections of the states", "program": "our DFT code", "known_error": "In our tests on 61 crystals, our DFT code and VASP agreed within 0.05 eV on a centre and 1 point on a share nine times in ten, but another choice of orbitals often changes a share by 10 to 60% of itself, and typically moves a centre by 0.1 eV, or by 0.3 for an early metal's d and 0.7 for a metal's p."}, "notes": ["Our DFT code projects the states on free atoms' orbitals, made orthogonal by Löwdin's method, and our own script averages over energy, so counts and shares are approximate.", "A shell's centre is the mean energy of the middle 80% of its filled states, over all its element's atoms, and its marks are the means around their 10% and 90% points. Its count includes its share of the bonds, so a formally empty shell has one too.", "What a shell has below the lowest energy that is counted, as in the 2s bands of N, O and F, is left out, so its count can be short.", "Energies are from the valence-band top, and states are counted down to −12 eV. A shell may have gaps between its marks, so its centre is a mean and needn't be a level. Weight in a distant band can pull a mark far out, and the centre too.", "The shares of the highest filled and the lowest empty state are means over any states that are degenerate with them. Those within 0.3 eV can differ, since a flatter band nearby can outweigh that state.", "The rest of the states lies in shells that aren't named, such as most elements' outer s, or in no orbital, as between the atoms. Most metals' empty p shells aren't projected on, so their neighbours' counts and shares take in part of that weight.", "The empty d shell of Sr is projected on for the shares, and not for the counts.", "The d shells of Sr and La are wide enough to take in part of the neighbours' states, so their weight in the filled states can be too high.", "The f shell of La is empty in the free atom, so its count is mixed in from other states, and its weight in the filled states depends much on the projection.", "r²SCAN puts the empty f levels of La too low, so their share of the lowest empty states can be too high.", "The remaining notes are on the crystal's structure and ground state.", "The gap in r²SCAN is typically 20 to 30% too narrow, by our tests."], "values": {"filled_shells": {"La 5d": {"electrons_per_atom": 1.2, "centre_eV": -2.29, "lower_mark_eV": -4.2, "upper_mark_eV": -1.1}, "La 4f": {"electrons_per_atom": 0.2, "centre_eV": -1.51, "lower_mark_eV": -3.5, "upper_mark_eV": -0.5}, "Al 3p": {"electrons_per_atom": 0.7, "centre_eV": -3.71, "lower_mark_eV": -5.2, "upper_mark_eV": -1.9}, "O 2p": {"electrons_per_atom": 5.0, "centre_eV": -1.97, "lower_mark_eV": -4.4, "upper_mark_eV": -0.5}}, "shares_within_0.3_eV_of_the_valence_band_top_percent": {"O 2p": 93, "La 5d": 2, "La 4f": 1, "Sr 4d": 1, "the rest": 3}, "shares_within_0.3_eV_of_the_conduction_band_bottom_percent": {"La 5d": 60, "La 4f": 29, "O 2p": 7, "Sr 4d": 2, "the rest": 3}, "shares_of_the_highest_filled_state_percent": {"O 2p": 94, "La 5d": 3, "La 4f": 3, "the rest": 1}, "shares_of_the_lowest_empty_state_percent": {"La 5d": 63, "La 4f": 24, "O 2p": 5, "Sr 4d": 4, "the rest": 4}}, "structure": {"cell": {"a": 3.751, "c": 20.582}, "sites": [["Sr", "2a", 0, 0, 0], ["La", "4e", 0, 0, 0.1801], ["Al", "4e", 0, 0, 0.4107], ["O", "2b", 0, 0, 0.5], ["O", "4e", 0, 0, 0.2992], ["O", "8g", 0, 0.5, 0.099]], "relaxed_in": "r²SCAN", "starting_structure": "a calculated one from the Materials Project"}, "ground_state": {"method": "r²SCAN", "program": "our DFT code", "energy_above_hull_meV_per_atom": 8, "magnetic_order": "none"}, "run_times": {"this_property": ["Our DFT code, r²SCAN single point with density of states, 2 runs (12 atoms, 7×7×7 k-mesh, 15×15×15 k-mesh for the density of states): 16 to 17 s each on 16 vCPUs (AMD EPYC).", "Of these, the runs added for the analysis of the shells (methods run: r²SCAN) used 4.3 vCPU-minutes.", "Of these, the runs added for the analysis of the band edges (methods run: r²SCAN) used 4.5 vCPU-minutes.", "A calculation may also rest on runs that weren't added for it."]}}